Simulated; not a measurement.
{"formula": "Cs2AgInF6", "space_group": "Fm-3m", "property": "effective masses", "method": {"name": "r²SCAN without spin–orbit coupling or phonons, as the bare bands' conductivity masses, averaged over each edge's carriers at 300 K", "program": "The DFT code and BoltzTraP2 26.3.1", "known_error": "In our tests against HSE06 with spin–orbit coupling, r²SCAN's mean masses were 8% off for the electrons of 12 semiconductors and 13% off for the holes of nine, which were mostly too light."}, "notes": ["The distance to the next band is the least at one k-point, among the states within 0.1 eV of the edge.", "Spin–orbit coupling on its heavy atoms can change the masses markedly.", "The remaining notes are on the crystal's structure and ground state.", "r²SCAN puts Cu's and Ag's filled d levels too high, so such a compound's gap is typically 1 to 2 eV too narrow, and can close."], "values": {"electron_mass_mₑ": 0.46, "electron_density_of_states_mass_mₑ": 0.45, "effective_density_of_conduction_states_at_300_K_per_cm3": 7.6e+18, "conduction_bottom_at": "Γ", "distance_to_the_next_conduction_band_eV": 3.52, "hole_mass_mₑ": 2.6, "hole_density_of_states_mass_mₑ": 12, "effective_density_of_valence_states_at_300_K_per_cm3": 1e+21, "valence_top_at": "X", "distance_to_the_next_valence_band_eV": 0.0}, "structure": {"cell": {"a": 9.055}, "sites": [["Cs", "8c", 0.25, 0.25, 0.25], ["Ag", "4a", 0, 0, 0], ["In", "4b", 0.5, 0.5, 0.5], ["F", "24e", 0.2696, 0, 0]], "relaxed_in": "r²SCAN", "starting_structure": "a calculated one from the Materials Project"}, "ground_state": {"method": "r²SCAN", "program": "dft", "energy_above_hull_meV_per_atom": 0, "magnetic_order": "none"}, "notes_on_the_results": {"notes": ["The valence band comes within 0.02 eV of its top at Γ too."]}, "run_times": {"this_property": ["r²SCAN single point with band energies, 4 runs (10 atoms, 4×4×4 k-mesh): from 5 s (bands at 1 k-point) to 13 s (bands at 114 k-points) on 4 vCPUs, summing to 36 s.", "r²SCAN single point with band energies, 2 runs (10 atoms, 4×4×4 k-mesh, bands at 320 k-points): 4 to 8 s each on 16 vCPUs (AMD EPYC).", "BoltzTraP2, band interpolation and Boltzmann transport (10 atoms, 3 bands, 202 irreducible k-points): 5 s on 4 vCPUs (Intel Xeon).", "Together these used 5.9 vCPU-minutes."]}}